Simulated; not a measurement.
{"formula": "Ba4BiSbO", "space_group": "Cmcm", "property": "Bader charges", "method": {"name": "r²SCAN+rVV10, with Bader's analysis of the density", "program": "our DFT code", "known_error": "In our tests on over 100 crystals, our DFT code's and VASP's mean charges of an element differed by 0.01 e in the median, and by about 0.3 e at most, in perchlorates, where our DFT code's match a calculation with all the electrons."}, "notes": ["A Bader charge is not an oxidation state: in a salt it's usually smaller, and in an alloy it also counts how the atoms share the space.", "Our own script averages the atoms' charges, and gives any maximum of the density on a bond between two like atoms of a non-metal or metalloid to those atoms.", "The values leave out spin–orbit coupling.", "The remaining notes are on the crystal's structure and ground state.", "The ground state's two gaps alone don't show whether spin–orbit coupling has inverted the bands.", "Without spin–orbit coupling, the gap in r²SCAN+rVV10 of a compound of Pb, Bi or Po can be far wider than the real one, as it is in PbTe and Bi₂Te₃.", "With spin–orbit coupling a gap in r²SCAN+rVV10 is usually too narrow, unless the bands are inverted, so it needn't be nearer the real one than the gap without."], "structure": {"cell": {"a": 7.437, "b": 18.436, "c": 7.442}, "sites": [["Ba", "4c", 0, 0.0743, 0.25], ["Ba", "4c", 0, 0.4157, 0.25], ["Ba", "8d", 0.25, 0.25, 0], ["Bi", "4c", 0, 0.6108, 0.25], ["Sb", "4c", 0, 0.8864, 0.25], ["O", "4c", 0, 0.2603, 0.25]], "relaxed_in": "r²SCAN+rVV10", "starting_structure": "a calculated one from the Alexandria database"}, "values": {"mean_charges_e": {"Ba": 1.31, "Bi": -1.86, "Sb": -1.91, "O": -1.48}, "mean_basin_volumes_Å3": {"Ba": 29.6, "Bi": 60.7, "Sb": 58.6, "O": 17.3}}, "ground_state": {"method": "r²SCAN+rVV10", "program": "our DFT code", "energy_above_hull_meV_per_atom": 7, "magnetic_order": "none"}, "notes_on_the_results": {"notes": ["The remaining notes are on the crystal's structure and ground state.", "The crystal lies 7 meV per atom above another structure of this formula, one from OQMD in space group I4mm."]}, "run_times": {"this_property": ["Our DFT code, r²SCAN+rVV10 single point with Bader charges (14 atoms, 72 k-points): 55 s on 4 vCPUs (AMD EPYC)."]}}